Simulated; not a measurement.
{"formula": "C13H23BN2", "space_group": "P2_1", "property": "refractive index and optical absorption", "method": {"name": "r²SCAN+rVV10 by independent particles, moved to HSE06's gap, without excitons, local fields, phonons or spin–orbit coupling", "program": "dft", "known_error": "In our tests on three crystals of molecules or rare-gas atoms the refractive index was 6 to 9% too high, partly because their relaxed cells are denser than the measured ones."}, "notes": ["Local fields, which are strong in a molecule or a molecular ion, would lower the index most along its bonds, and can halve the birefringence.", "The onsets rest on HSE06's gap, which is too narrow in such crystals, and leave out excitons, which lower a real edge and so take back much of that error, or reverse it. In our two tests, that gap lay 0.3 and 0.4 eV above the measured edge of absorption.", "Coordinates of k are in the reciprocal axes of the conventional cell.", "The remaining notes are on the crystal's structure and ground state.", "In a crystal of molecules, the gap in r²SCAN+rVV10 was typically 35 to 45% narrower than by G₀W₀ in our tests."], "structure": {"cell": {"a": 9.077, "b": 6.896, "c": 9.414, "beta": 101.15}, "sites": [["C", "2a", 0.0039, 0, 0.4308], ["C", "2a", 0.0826, 0.4557, 0.3619], ["C", "2a", 0.1242, 0.9985, 0.5409], ["C", "2a", 0.165, 0.951, 0.808], ["C", "2a", 0.1591, 0.5649, 0.1072], ["C", "2a", 0.2118, 0.468, 0.9788], ["C", "2a", 0.2509, 0.7516, 0.1551], ["C", "2a", 0.2716, 0.4672, 0.5944], ["C", "2a", 0.3513, 0.7374, 0.3051], ["C", "2a", 0.3576, 0.3637, 0.2831], ["C", "2a", 0.374, 0.3961, 0.016], ["C", "2a", 0.4045, 0.2681, 0.1507], ["C", "2a", 0.4481, 0.5539, 0.326], ["H", "2a", -0.0035, 0.0189, 0.316], ["H", "2a", 0.0422, 0.6081, 0.0674], ["H", "2a", 0.1056, 0.8665, 0.8764], ["H", "2a", 0.1146, 0.2515, 0.1871], ["H", "2a", 0.136, 0.3461, 0.9425], ["H", "2a", 0.1757, 0.8761, 0.1546], ["H", "2a", 0.2013, 0.5691, 0.8873], ["H", "2a", 0.2423, 0.0143, 0.5416], ["H", "2a", 0.1941, 0.0919, 0.8582], ["H", "2a", 0.2677, 0.8763, 0.7961], ["H", "2a", 0.2659, 0.4083, 0.7005], ["H", "2a", 0.2792, 0.7391, 0.3859], ["H", "2a", 0.321, 0.6122, 0.608], ["H", "2a", 0.3219, 0.7877, 0.0765], ["H", "2a", 0.3415, 0.3748, 0.5421], ["H", "2a", 0.3432, 0.1313, 0.1278], ["H", "2a", 0.3872, 0.258, 0.3715], ["H", "2a", 0.4037, 0.3177, 0.924], ["H", "2a", 0.4217, 0.8675, 0.3256], ["H", "2a", 0.4495, 0.5217, 0.0322], ["H", "2a", 0.4634, 0.0688, 0.7382], ["H", "2a", 0.4756, 0.7295, 0.8256], ["H", "2a", 0.5068, 0.5473, 0.4393], ["B", "2a", 0.1768, 0.4029, 0.2381], ["N", "2a", 0.0695, 0.9719, 0.6663], ["N", "2a", 0.121, 0.4742, 0.508]], "relaxed_in": "r²SCAN+rVV10", "starting_structure": "a measured one from the Crystallography Open Database"}, "values": {"refractive_index_at_long_wavelengths": 1.69, "electronic_permittivity": 2.86, "refractive_index_at_589_nm": 1.71, "refractive_index_at_589_nm_by_polarisation": {"along b": 1.64, "nearly perpendicular to the bc plane": 1.74, "at 5° from c": 1.76}, "birefringence_at_long_wavelengths": 0.108, "birefringence_at_589_nm": 0.12, "abbe_number": 44, "onset_of_direct_absorption_at_1_per_μm_eV": 5.27, "onset_above_band_gap_eV": 0.05, "onset_of_direct_absorption_at_10_per_μm_eV": 5.33, "direct_absorption_at_589_nm_per_μm": 0, "efficiency_of_an_ideal_solar_cell_0.5_μm_thick_by_direct_absorption_percent": 0.0}, "ground_state": {"method": "r²SCAN+rVV10", "program": "dft", "energy_above_hull_meV_per_atom": 170, "magnetic_order": "none"}, "notes_on_the_results": {"notes": ["Every transition is moved up by 0.98 eV, which makes the least direct gap 5.24 eV, as in HSE06. The band gap in HSE06 is 5.22 eV, and without phonons nothing is absorbed between the two.", "The transition across r²SCAN+rVV10's least direct gap, at the zone-boundary point k = (0.5, 0, −0.5), is forbidden or nearly so: its Kane energy 2|p|²/m is under 0.01 eV. The first transition at that point whose mean Kane energy is 1 eV or more lies 2.20 eV higher. But absorption is strong just above that gap, so the transition across the least direct gap doesn't describe the edge.", "Some polarisation reaches 1 per μm at 5.25 eV, and at 5.67 eV all of them do, a spread of 0.42 eV. The first polarisation lies at 19° from c and the last along b, 90° apart.", "Up to 12 eV, the mean ε₂, smoothed by 0.1 eV, has peaks of 1.4 at 6.0 eV and 2.4 at 7.6 eV.", "The remaining notes are on the crystal's structure and ground state.", "Its volume ends 6% smaller than in the measured structure from which it began. The calculation leaves out thermal and zero-point expansion."]}, "run_times": {"this_property": ["HSE06 single point with band energies (78 atoms, 12 k-points, bands at 6 k-points): 23 s on 16 vCPUs (AMD EPYC).", "r²SCAN+rVV10 single point with independent-particle optics (78 atoms, 32 k-points, 16-point k-mesh for the optics, 248 bands, k·p interpolation between the k-points): 48 s on 16 vCPUs (AMD EPYC).", "r²SCAN+rVV10 single point with independent-particle optics (78 atoms, 32 k-points, 1 k-point for the optics, 108 empty bands): 61 s on 16 vCPUs (Intel Xeon).", "Together these used 35 vCPU-minutes."]}}